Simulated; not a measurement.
{"formula": "Ti2PdAu", "space_group": "P4/mmm", "property": "Mössbauer parameters", "of": {"nucleus": "197Au"}, "method": {"name": "r²SCAN", "program": "dft", "known_error": "Those of linear gold(I) were 11 to 38% too small, and those of square-planar gold(III) up to 1.9 mm/s off, most of all where the measured one is near zero. These runs use the DFT code's usual PAW data, as the ground state did."}, "notes": ["The hyperfine field rests on the calculated magnetic order, leaves out its orbital and dipolar parts, which can be as large, and isn't given as a value. It has hardly been tested at this nucleus, and may be several times off.", "Spin–orbit coupling is left out, which can move the gradients at and beside Au. In our tests it moved some heavy elements' by next to nothing, and Bi's in Bi₂Se₃ by over half.", "The gradients are those of the magnetic state, whose order, uneven filling of the orbitals or slight distortion can give a site a gradient or an asymmetry that the structure's symmetry forbids.", "The line was fitted to shifts from −1.47 to +2.45 mm/s, so one outside that range may be further off.", "The remaining notes are on the crystal's structure and ground state.", "r²SCAN can give a metal moments that are too large, or that the real one lacks, and can choose the wrong order."], "values": {"sites": {"Au": {"isomer_shift_mm_per_s": null, "quadrupole_splitting_mm_per_s": -1.81, "Vzz_1e21_V_per_m2": -17.0, "asymmetry": 0, "Vzz_axis": "along c", "contact_hyperfine_field_T": null}}}, "structure": {"cell": {"a": 2.867, "c": 7.861}, "sites": [["Ti", "2g", 0, 0, 0.2422], ["Pd", "1c", 0.5, 0.5, 0], ["Au", "1d", 0.5, 0.5, 0.5]], "relaxed_in": "r²SCAN", "starting_structure": "a calculated one from the Alexandria database"}, "ground_state": {"method": "r²SCAN", "program": "dft", "energy_above_hull_meV_per_atom": 60, "magnetic_order": "antiferromagnetic"}, "notes_on_the_results": {"notes": ["The parameters are for atoms at rest. Velocities are for the γ ray of 77.3 keV. The splitting has the sign of eQVzz, for the ground level's tabulated quadrupole moment Q of +547 mb (Stone, IAEA, INDC(NDS)-0833, 2021).", "At Au the isomer shift comes out as +4.40 mm/s.", "At Au the calculation gives a contact hyperfine field of zero.", "By Löwdin's projections in the DFT code, Au's d orbitals hold 9.58 electrons, and dxy + dx²−y² − (dxz + dyz)/2 − dz² is +0.04, with z along the axis of Vzz. These counts move charge from anions to cations, so they compare only between sites with like neighbours, and to about 0.03 electron. A positive imbalance makes Vzz more positive, but uneven p orbitals, which aren't counted, often outweigh it.", "The isomer shift is against a source in Pt, from the density at the nucleus by a straight line that is fitted to the measured shifts of 12 sites. It misses those by nearly a fifth of their range, so the shift isn't given as a value."]}, "run_times": {"this_property": ["r²SCAN single point with electric field gradients (4 atoms, 15,680 k-points, spin-polarised): 3.5 min on 16 vCPUs (Intel Xeon).", "r²SCAN single point with electric field gradients on a coarser k-mesh as a check (4 atoms, 6,174 k-points, spin-polarised): 2.0 min on 4 vCPUs (Intel Xeon).", "r²SCAN single point (4 atoms, 3,072 k-points, spin-polarised): 3.0 min on 4 vCPUs (Intel Xeon).", "Together these used 77 vCPU-minutes."]}}